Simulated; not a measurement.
{"formula": "Pb3(IO3)2Cl4", "space_group": "C2/c", "property": "lattice thermal conductivity", "of": {"temperature_K": 600}, "method": {"name": "the phonons' Boltzmann equation with three-phonon, four-phonon and isotope scattering, and wave-like tunnelling between branches, on forces from r²SCAN", "program": "The DFT code, phono3py 4.13 and FourPhonon 1.3, with our own scripts for the force constants", "known_error": "In our tests near 300 K, some in PBEsol, crystals that were too anharmonic for this method or had imaginary modes came out at 0.3 to 4 times the measured value."}, "notes": ["The crystal is taken as perfectly ordered, and any mixing of its elements on one kind of site, as in a solid solution, would usually lower the conductivity, and greatly if their masses differ widely.", "An element's sites are numbered in the order in which the structure lists them.", "Wavevectors q are in the reciprocal axes of the conventional cell.", "The vibrations are calculated without spin–orbit coupling, which can shift them with such heavy atoms.", "The remaining notes are on the crystal's structure and ground state.", "The gap in r²SCAN is typically 20 to 30% too narrow, by our tests.", "With spin–orbit coupling a gap in r²SCAN is usually too narrow, so it needn't be nearer the real one than the gap without."], "caution": "Some of these results are doubtful; see the notes after them.", "values": {"conductivity_W_per_m_K": null}, "structure": {"cell": {"a": 15.474, "b": 7.454, "c": 12.037, "beta": 118.14}, "sites": [["Pb", "4e", 0, 0.174, 0.25], ["Pb", "8f", 0.1972, 0.1423, 0.6765], ["I", "8f", 0.0529, 0.2827, 0.9722], ["Cl", "8f", 0.1227, 0.4551, 0.7681], ["Cl", "8f", 0.2055, 0.0469, 0.3931], ["O", "8f", 0.0054, 0.0856, 0.6223], ["O", "8f", 0.0393, 0.3166, 0.4765], ["O", "8f", 0.1494, 0.1827, 0.1147]], "relaxed_in": "r²SCAN", "starting_structure": "a calculated one from the Materials Project"}, "ground_state": {"method": "r²SCAN", "program": "dft", "energy_above_hull_meV_per_atom": 0, "magnetic_order": "none"}, "notes_on_the_results": {"notes": ["The conductivity isn't settled, since at 600 K the calculated widths of its phonons are on average 24.0% of their frequencies, counting none as over 100%, and we trust this perturbation theory only up to 8%. Without four-phonon scattering, whose calculated rates are unsure once they are so high, the mean width would be 16.0%. The fitted force constants give no imaginary phonon.", "The solution itself came to 0.42 W/(m K), as a mean over directions. That and the figures below may be far off, and count as no values. In our tests, crystals that were too anharmonic mostly came out at 0.4 to 0.9 times their measured conductivities, but CuI at 4 times. The force constants were fitted to the forces in 70 randomly displaced supercells, with Born charges found by perturbation theory with r²SCAN.", "By direction, the solution came to 0.42 W/(m K) along a, 0.41 along b and 0.39 along c, and its principal values are 0.38, 0.41 and 0.46. The lowest lies 19° from c.", "The heat capacity is 1.94 MJ/(m³ K). In displacements as large as classical thermal motion's, the cubic forces are 24% of the harmonic ones. The strongest bonds set that figure, which says little of a loosely held atom. Over all the modes, most of which carry little heat, the phonons' widths are on average 24.0% of their frequencies, and would be 16.0% without four-phonon scattering. Four-phonon collisions make 34% of the scattering of those that carry the heat.", "Half of the heat is carried by phonons below 22 cm⁻¹, and nine tenths below 204, in a spectrum that reaches 789 and whose widest gap runs from 376 to 717. Half is carried by free paths of over 1.5 nm, in modes that hold 0.59% of the heat capacity. Half is carried by phonons that are faster than 1.2 km/s, and half by those that live longer than 1.3 ps. These medians follow whichever modes still carry the heat, so more scattering can raise them.", "By frequency, in steps of 50 cm⁻¹ from zero, the shares of the heat are 69, 9, 7, 4, 1, 0, 3 and 3%, with 4% above 400. By branch, counted from the lowest at each wavevector, the first 6 carry 22, 25, 12, 3, 2 and 2%, and the other 84 together 34%.", "These are the 8 modes with the largest shares of the heat on this mesh of 210 wavevectors, each with its number of equivalent wavevectors, its frequency, speed and lifetime, and their joint share: branch 3 at q = (0, 0, 1/5), ×2, 18 cm⁻¹, 2.6 km/s, 3.9 ps, 4.2%; branch 3 at q = (1/3, 0, −1/5), ×2, 19 cm⁻¹, 2.3 km/s, 3.4 ps, 3.3%; branch 2 at q = (1/3, 1/7, −1/5), ×4, 16 cm⁻¹, 1.5 km/s, 4.0 ps, 2.8%; branch 1 at q = (0, 0, 1/5), ×2, 9 cm⁻¹, 1.4 km/s, 8.1 ps, 2.6%; branch 2 at q = (0, 1/7, 1/5), ×4, 15 cm⁻¹, 1.6 km/s, 3.8 ps, 2.6%; branch 2 at q = (1/3, 0, −1/5), ×2, 13 cm⁻¹, 1.6 km/s, 5.0 ps, 2.4%; branch 2 at q = (0, 1/7, 0), ×2, 10 cm⁻¹, 1.4 km/s, 7.6 ps, 2.3%; branch 2 at q = (1/3, 0, 0), ×2, 12 cm⁻¹, 1.5 km/s, 5.7 ps, 2.2%. The modes nearest Γ also stand for the longer waves that the mesh misses, so their shares, and those of the lowest frequencies, depend on the mesh. The four-phonon rates are sampled at random, so the lifetime and share of a mode that is scattered mostly that way can be far off.", "It would be 11% higher without four-phonon scattering, the same with one isotope of each element, and the same by relaxation times, which treat every collision as resisting the flow. Tunnelling between modes gives 83% of it, or 0.35 W/(m K), which is left out of the shares of the heat above. Our own correction for the longest sound waves, which phono3py's mesh samples poorly, gives 3% of the conductivity. In grains of 100 nm, whose walls scatter every phonon, it is 0.41 W/(m K), or 98% as much. That includes 0.35 W/(m K) of tunnelling, which was calculated again with the walls' scattering added to the modes' widths. Of the heat in those grains, tunnelling aside, half is carried below 23 cm⁻¹ and nine tenths below 211, and the lowest three branches carry 58%. With tunnelling, the conductivity within such a grain is 0.41 W/(m K) along a, 0.40 along b and 0.38 along c. Tunnelling isn't calculated again for the mean values without four-phonon scattering and with one isotope of each element, but is held at 0.35 W/(m K).", "By the fitted force constants, the lowest optical mode at Γ is 25 cm⁻¹, with 86% of its kinetic energy on Pb (53% on Pb2 and 33% on Pb1); and the lowest mode of the waves that double the cell, at q = (0, 0, 1/2), is 18 cm⁻¹, with 74% of its kinetic energy on Pb (50% on Pb2 and 24% on Pb1), 11% on Cl and 10% on I. Under 40 cm⁻¹ the fit can be off by tens of cm⁻¹, and can hide a weak instability. A mode can be low because its atoms are heavy, so these shares needn't show which atom is held most loosely.", "At 600 K its phonons are strongly damped. Heat then also shifts their frequencies, which is left out, and can change the value by a third or more.", "A separate calculation of its harmonic spectrum, by frozen waves, found no imaginary mode at its own wavevectors.", "The remaining notes are on the crystal's structure and ground state.", "The ground state's band edges weren't searched for again with spin–orbit coupling, so its gap with that may be too wide."]}, "run_times": {"this_property": ["Drawing of randomly displaced supercells: 2 s on 4 vCPUs (AMD EPYC).", "r²SCAN single point, 72 runs: from 13 s (90 atoms, 2 k-points) to 1.7 min (150 atoms, 4 k-points) on 16 vCPUs, summing to 44 min.", "r²SCAN single point, 2 runs (90 atoms, 1 k-point): 14 s each on 4 vCPUs (AMD EPYC).", "r²SCAN DFPT permittivity and Born charges with their ground state (30 atoms, 18 k-points, further k-points of its own for the field's response): 56 s on 16 vCPUs (Intel Xeon).", "phono3py and FourPhonon, phonon Boltzmann transport with three-phonon scattering and randomly sampled four-phonon processes, after a fit of force constants to given forces (30 atoms, 210 three-phonon q-points): 8.4 min on 16 vCPUs (AMD EPYC).", "Together these used 14 vCPU-hours."]}}